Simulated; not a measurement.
{"formula": "Bi2Pd2O7", "space_group": "Fd-3m", "property": "lattice thermal conductivity", "of": {"temperature_K": 300}, "method": {"name": "harmonic phonons by finite displacements in r²SCAN", "program": "Our DFT code for the forces and phonopy 4.13 for the interpolation, with our own scripts for the force constants and sums", "known_error": "In our tests of r²SCAN, 11 of 136 crystals with a measured structure had an imaginary mode, and in 7 crystals whose lowest mode was at 20i to 73i cm⁻¹, VASP's lay within 9 cm⁻¹ of it."}, "notes": ["The vibrations are calculated without spin–orbit coupling, which can shift them with such heavy atoms."], "caution": "Some of these results are doubtful; see the notes after them.", "values": {"conductivity_W_per_m_K": null}, "structure": {"origin_choice": 2, "cell": {"a": 10.387}, "sites": [["Bi", "16c", 0, 0, 0], ["Pd", "16d", 0.5, 0.5, 0.5], ["O", "8a", 0.125, 0.125, 0.125], ["O", "48f", 0.4192, 0.125, 0.125]], "relaxed_in": "r²SCAN", "starting_structure": "a calculated one from the Alexandria database"}, "ground_state": {"method": "r²SCAN", "program": "our DFT code", "energy_above_hull_meV_per_atom": 27, "magnetic_order": "none"}, "notes_on_the_results": {"notes": ["No conductivity was calculated, since the Boltzmann equation needs every phonon to be real.", "There are imaginary modes at 3 of the 3 wavevectors that were calculated. The lowest calculated mode is 47i cm⁻¹ at Γ. It has 44% of its kinetic energy on O, 30% on Pd and 26% on Bi. O moves furthest. So the crystal would distort at 0 K, unless zero-point motion prevents it. Heat can make such a structure stable, which harmonic phonons can't show.", "The remaining notes are on the crystal's structure and ground state.", "In our tests on compounds of Rh, Ir, Pd, Pt or Au with oxygen or a halogen, so narrow a gap in r²SCAN was typically 45 to 65% narrower than HSE06's, which may itself be too wide."]}, "run_times": {"this_property": ["Our DFT code, r²SCAN single point (22 atoms, 6×6×6 k-mesh): 19 s on 4 vCPUs (AMD EPYC).", "Our DFT code, r²SCAN single point, 19 runs: from 25 s (22 atoms, 6×6×6 k-mesh) to 2.5 min (44 atoms, 108 k-points) on 16 vCPUs (AMD EPYC), summing to 28 min.", "Our DFT code, r²SCAN DFPT permittivity and Born charges with their ground state (22 atoms, 5×5×5 k-mesh, further k-points of its own for the field's response): 20 s on 16 vCPUs (AMD EPYC).", "phonopy, phonon spectrum and thermal properties from given force constants (22 atoms): 4 s on 4 vCPUs (AMD EPYC).", "phonopy, phonon density of states from given force constants (22 atoms): 2 s on 4 vCPUs (AMD EPYC).", "Together these used 7.5 vCPU-hours."]}}